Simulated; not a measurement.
{"title": "A matched pair for the selective deposition of Ru: Ru(EtCp)(dmpd), with SiMe₃(NMe₂) as the inhibitor, on TiN(100) and on SiO₂", "precursor": "Ru(EtCp)(dmpd) [(2,4-dimethylpentadienyl)(ethylcyclopentadienyl)ruthenium]", "inhibitor": "SiMe₃(NMe₂) [(dimethylamino)trimethylsilane]", "co-reactant": "H₂ [hydrogen]", "series": ["Selective deposition: each precursor, after SiMe₃(NMe₂) [(dimethylamino)trimethylsilane], on two surfaces. The first is bare TiN(100), and the second is amorphous SiO₂ with 4.1 OH per nm²", "Selective deposition: Ru(EtCp)(dmpd) [(2,4-dimethylpentadienyl)(ethylcyclopentadienyl)ruthenium], after each inhibitor, on two surfaces. The first is bare TiN(100), and the second is amorphous SiO₂ with 4.1 OH per nm²"], "method": "Plane-wave PAW DFT, on periodic slabs. Learned potentials quenched any glass and proposed the poses and paths, and r²SCAN+rVV10 refined the lowest, so it gives the structures, bond lengths and charges. The other functionals' energies are single points on those structures, with hybrids only where the slab has a gap. A lower pose or path may exist, and only a few sorts of first reaction were searched. On a layer those were up to three sorts at what is left of the surface, and one attack on the inhibitor.", "known_errors": "Such calculations failed our test of whether they predict a measured selectivity. A kinetic rule, which we fixed beforehand, turned their energies into a call of growth on one surface, on the other, or with no selectivity. It was right for 22 of 50 published cases (44%), where always saying “no selectivity” is right for 25. Of the 25 selective cases it got 6 and had 3 backwards, and it called 9 of the other 25 selective. Where all the functionals agreed it was right for 19 of 38. On 24 further cases it got 11, as does that same guess. This tests the slabs, the energies and that rule together, and says nothing of any one energy's accuracy. The simpler comparisons of rates that are given here weren't tested themselves, and neither they nor the methods' agreement should be read as a forecast of whether or where a film grows. Each surface is one small, ideal patch, which is taken to stay as it is. A rate is that of the most reactive site that was found, however scarce, so a face with few such sites can seem as reactive as one with many. Steps, grain boundaries, dirt, later reactions, the precursor's decomposition in the gas and the growth of nuclei are left out, so a ratio of first steps' rates isn't a film's selectivity. This method's transition states missed our check against measurements: r²SCAN+rVV10 put 18 of 19, mostly of small molecules on silicon and metals, lower against the gas than experiments do, and was off by 0.38 eV on average (76% of their mean size, or 3.7 decades in a rate at 250 °C), and rev-vdW-DF2 by 0.30 eV (59%). A second check judged r²SCAN+rVV10's mean errors by pass marks that we fixed beforehand. Its measurements are mostly of small molecules, and its desorptions mostly of weakly bound ones, near 200 K. The 55 free-energy barriers to desorption from metals were 22% off, mostly too high, which passes, but is no better than guessing one value for all (rev-vdW-DF2 was 30% off, mostly too low, and misses). Without Au and Ag r²SCAN+rVV10's error is 32%, which would miss. The 31 on bare oxides and graphite were 18% off, which passes (rev-vdW-DF2 was 29% off, and misses). The 20 prefactors of desorption were 1.5 decades off, mostly too high, which only just passes, but is no better than guessing one value for all. The 16 free-energy barriers to a first reaction on metals were 26% off, mostly too low, which misses (rev-vdW-DF2 was 26% off, mostly too low, and misses). The 14 free-energy barriers to a layer's decomposition on metals were 51% off, mostly too high, which misses, and is no better than guessing one value for all (rev-vdW-DF2 was 50% off, and misses). The worst was four times too high, in a perfect layer that left its fragments no free site, and 3 more layers gave no value. The 10 chances that a precursor reacts at a collision were 4.2 decades off, too high in 8, which misses, and is no better than guessing one value for all (rev-vdW-DF2 was 4.0 decades off, too high in 8, and misses). About half of those references are our estimates from the dose that saturates a face, whereas the calculation is for its best site. The 12 chances that H₂ or CH₄ reacts at a collision with a metal were 1.6 decades off, too high in 12, which passes (rev-vdW-DF2 was 1.0 decades off, too high in 10, and passes). The 43 full layers' densities were 27% off, which misses. On metals the outcome was right for 42 of 43 molecules that react on heating, and 18 of 27 that leave whole, which misses. Another 5 of its slowest cases hadn't ended. No rate was checked for a precursor of Mo, Ru or Hf, on a native oxide, or for any precursor on a layer. The SiO₂ slab isn't in its lowest form. The values here count from the slab as it was prepared, unless they say otherwise.", "definitions": "Energies are electronic ones, in eV, with no zero-point term. A binding energy, a top and a reaction energy count from the surface and the molecule apart, and are negative where they lie lower. A reaction's top is its highest saddle, or what stands in for one, and its products may lie higher still. Its barrier is that top above the whole molecule's bound state, as it's given. No barrier was searched between that state and the gas or a path's start, so the desorption barrier is taken as the binding's size. A reaction's values are those of the site where its path was followed, and its product may lie lower at another. A table of the fastest reaction's rates takes each method's own fastest at each temperature. But on a layer each reaction's way in from the gas was followed too, and gives the top where it's the harder step. A layer's loss counts from the intact layer, with any co-reactant apart. It's that of one of the better-held molecules, so a weaker one may go sooner, and the last ones later. A method that has no value for it is given r²SCAN+rVV10's in the fates. Those and the uptakes are a freshly dosed layer's, before any co-reactant. A star marks what is bound to the surface, and ·H a molecule or ligand that has taken up a hydrogen.", "rates": {"about": "Rates are by transition-state theory, from each named method's energies on r²SCAN+rVV10's structures, with a value for each temperature. The spread is the range of the methods' logarithms. rev-vdW-DF2 and optB88-vdW are close kin, so their agreement shows little. Gases are ideal, with their translation, rigid rotation, symmetry number and spin. Calculated vibrations are r²SCAN+rVV10's harmonic ones, of the whole molecule and of the surface's light atoms that it engages. A small imaginary one counts as real, and any under 50 cm⁻¹ is raised to that. Estimated vibrations come from a rule of ours, which turns a gas's rigid motions into soft vibrations and is fitted to calculated ones, so their prefactors are only typical ones. On 919 calculated states, most of them outside that fit, it misses the free energy's thermal part by 12% on average (about 13-fold in a rate at 280 °C), and by far more with bulky ligands, so it's shifted to match a like calculated state where there is one. For a bulky precursor that is bonded or reacting on an insulator's layer, that shift instead comes from fits of ours to how tightly its structure is held, made on about 4,000 calculated states. With each face left out in turn, they miss those states' thermal part by 5% on average (about threefold in a rate at 250 °C). They're less sure in the most crowded states, and at a top that is no saddle. Every site is taken to cover 0.2 nm², to match the calculated one, to ignore its neighbours and to trap each molecule that strikes it while it's empty. Desorption follows from that by detailed balance. “At once” marks a constant over kT/h, about 10¹³ s⁻¹, where this theory fails and no spread is given. A reaction's rate is how fast an unreacted site is converted for good, if that were its only reaction. A product can fall back until its by-product leaves, or until a further step uses it up, which is assumed to take a second. Only the time that a site spends unreacted is counted, so a rate can exceed that step's. A layer's group that leaves as a molecule counts as lost only once it's in the gas. An H atom that splits off an arriving molecule on a metal is assumed not to return. The rate includes the wait for a molecule, so it can't exceed the collisions, and methods that all reach that limit may still differ on the barrier. Tunnelling, other conformers and a weakly bound molecule's free gliding are left out, so the spread isn't the whole error. These are single steps on an ideal face, and not rates of growth.", "celsius": [150, 250, 350], "pressures_Pa": {"precursor": 10, "inhibitor": 100, "co-reactant": 100}}, "surfaces": {"TiN(100)": {"is": "bare TiN(100)", "work_function_eV": {"r²SCAN+rVV10": 2.79}}, "SiO₂": {"is": "amorphous SiO₂ with 4.1 OH per nm²", "note": "This is one patch of 1.5 nm² of one glass, whose sites differ from each other and from other patches'. It has strained small rings, and hollows about 5 Å deep.", "slab's_band_edges_from_the_vacuum_eV": {"r²SCAN+rVV10": {"highest_filled": -8.15, "lowest_empty": -1.93}, "HSE06-D3(BJ)": {"highest_filled": -9.09, "lowest_empty": -1.75}}}}, "precursor_on_the_clean_surfaces": {"TiN(100)": {"whole_molecule": {"shortest_distances_Å": {"its H to the face's Ti": 2.2}, "bader_charge_of_the_bound_molecule_e": -0.08, "binding_energy_eV": {"r²SCAN+rVV10": -1.18, "rev-vdW-DF2": -0.95, "optB88-vdW": -1.2, "spread": "0.25 eV (21%)"}, "vibrations": "calculated", "desorption": {"log10_prefactor_per_second_at_250_C": 17.9, "log10_rate_constant_per_second": {"r²SCAN+rVV10": [4.9, 7.4, 9.0], "rev-vdW-DF2": [7.6, 9.6, 10.9], "optB88-vdW": [4.7, 7.3, 8.9], "spread": [2.9, 2.3, 2.0]}}}, "fastest_reaction_by_r²SCAN+rVV10_at_250_C": {"equation": "Ru(EtCp)(dmpd) → Ru(EtCp)* + dmpd*", "doubts": ["Some of these results are doubtful; see the notes after them."], "sort": "scission of its Ru–dmpd bond", "lengths_at_its_top_Å": {"Ru–C, parting": 4.51}, "bader_charge_of_the_gas's_atoms_at_its_end_e": -1.0, "reaction_energy_eV": {"r²SCAN+rVV10": -1.68, "rev-vdW-DF2": -1.23, "optB88-vdW": -1.62, "spread": "0.45 eV (27%)"}, "vibrations": "calculated", "log10_prefactor_per_second_at_250_C": 12.5, "notes_on_the_results": {"doubts": ["One of its bonds parts where no saddle was located, so its saddle is that of another stage.", "On its path the molecule comes near its periodic image, so the values include that contact.", "Its reaction energy is that of a lower form of the product, to which no way was calculated."]}}, "other_reactions": [{"equation": "Ru(EtCp)(dmpd) → C₁₄H₁₉Ru* + H*, by C–H scission, with the H going to the face's N", "r²SCAN+rVV10": {"reaction_energy_eV": -0.44}, "notes_on_the_results": {"doubts": ["At 250 °C its product mostly falls back."]}}, {"equation": "Ru(EtCp)(dmpd) → Ru(dmpd)* + EtCp*", "doubts": ["Some of these results are doubtful; see the notes after them."], "r²SCAN+rVV10": {"reaction_energy_eV": -2.13}, "notes_on_the_results": {"doubts": ["Another proposed path, which might be lower, came to nothing in DFT.", "On its path the molecule comes near its periodic image, so the values include that contact.", "Its reaction energy is that of a lower form of the product, to which no way was calculated."]}}, {"equation": "Ru(EtCp)(dmpd) → C₁₄H₁₉Ru* + H*, by C–H scission, on the face's metal atoms", "r²SCAN+rVV10": {"reaction_energy_eV": -0.71}}]}}, "inhibitor_on_the_clean_surfaces": {"TiN(100)": {"whole_molecule": {"shortest_distances_Å": {"its N to the face's Ti": 2.53}, "its_most_stretched_bond": "Si–N, by 3%", "bader_charge_of_the_bound_molecule_e": -0.07, "binding_energy_eV": {"r²SCAN+rVV10": -1.21, "rev-vdW-DF2": -0.98, "optB88-vdW": -1.16, "spread": "0.23 eV (19%)"}, "vibrations": "calculated", "desorption": {"log10_prefactor_per_second_at_250_C": 19.3, "log10_rate_constant_per_second": {"r²SCAN+rVV10": [6.1, 8.7, 10.4], "rev-vdW-DF2": [8.9, 10.9, 12.2], "optB88-vdW": [6.8, 9.2, 10.8], "spread": [2.8, 2.2, 1.8]}}}, "fastest_reaction_by_r²SCAN+rVV10_at_250_C": {"equation": "SiMe₃(NMe₂) → C₅H₁₄NSi* + H*, by C–H scission, on the face's metal atoms", "doubts": ["Some of these results are doubtful; see the notes after them."], "sort": "scission of one of its C–H bonds on the face's metal atoms", "lengths_at_its_top_Å": {"C–H, parting": 1.67}, "bader_charge_of_the_gas's_atoms_at_its_end_e": -1.1, "vibrations": "calculated", "log10_prefactor_per_second_at_250_C": 12.3, "notes_on_the_results": {"doubts": ["By r²SCAN+rVV10 at 250 °C its H could return within a second, so its rate holds only if that H is carried off."]}}, "other_reactions": [{"equation": "SiMe₃(NMe₂) → C₅H₁₄NSi* + H*, by C–H scission, with the H going to the face's N", "notes_on_the_results": {"doubts": ["At 250 °C its product mostly falls back."]}}, {"equation": "SiMe₃(NMe₂) → SiMe₃* + NMe₂*", "notes_on_the_results": {"doubts": ["At 250 °C its product mostly falls back."]}}]}, "SiO₂": {"whole_molecule": {"shortest_distances_Å": {"its N to the face's H": 1.61}, "its_most_stretched_bond": "Si–N, by 3%", "bader_charge_of_the_bound_molecule_e": 0.12, "binding_energy_eV": {"r²SCAN+rVV10": -1.08, "rev-vdW-DF2": -1.06, "optB88-vdW": -1.3, "HSE06-D3(BJ)": -1.18, "ωB97M-V": -1.06, "spread": "0.24 eV (22%)"}, "vibrations": "calculated", "desorption": {"log10_prefactor_per_second_at_250_C": 18.4, "log10_rate_constant_per_second": {"r²SCAN+rVV10": [6.5, 8.8, 10.3], "rev-vdW-DF2": [6.8, 9.0, 10.5], "optB88-vdW": [4.0, 6.7, 8.6], "HSE06-D3(BJ)": [5.4, 7.9, 9.6], "ωB97M-V": [6.9, 9.1, 10.6], "spread": [2.9, 2.4, 2.0]}}}, "fastest_reaction_by_r²SCAN+rVV10_at_250_C": {"equation": "O–H* + SiMe₃(NMe₂) → O–SiMe₃* + HNMe₂", "doubts": ["Some of these results are doubtful; see the notes after them."], "sort": "exchange of its NMe₂ with the face's O–H", "lengths_at_its_top_Å": {"O–H, parting": 2.16, "H–N, forming": 1.02, "Si–O, forming": 1.93}, "reaction_energy_with_the_by_product_in_the_gas_eV": {"r²SCAN+rVV10": -0.99, "rev-vdW-DF2": -0.92, "optB88-vdW": -1.02, "HSE06-D3(BJ)": -1.01, "ωB97M-V": -1.0, "spread": "0.10 eV (10%)"}, "desorption_barrier_of_the_by_product_eV": {"r²SCAN+rVV10": 0.51, "rev-vdW-DF2": 0.47, "optB88-vdW": 0.66, "HSE06-D3(BJ)": 0.54, "ωB97M-V": 0.54, "spread": "0.19 eV (37%)"}, "vibrations": "calculated", "log10_prefactor_per_second_at_250_C": 12.1, "notes_on_the_results": {"doubts": ["An approximate top stands in for its transition state, so its rate is rough.", "Its top is a saddle that a separate search of ours found, and wasn't converged again here."]}}}}, "inhibitor_layers": {"TiN(100)": {"form": "a layer of SiC₅H₁₄N from SiMe₃(NMe₂), held by C–Ti and N–Ti bonds (SiMe₃(NMe₂) → SiC₅H₁₄N* + ½ H₂)", "doubts": ["Some of these results are doubtful; see the notes after them."], "molecules_in_the_cell": 4, "molecules_per_nm2": 2.2, "height_Å": 5.5, "bonds_to_the_face": {"C–Ti": {"for_each_molecule": 1.0, "mean_Å": 2.22}, "N–Ti": {"for_each_molecule": 1.0, "mean_Å": 2.41}}, "share_of_the_face_hidden_from_above": 0.92, "widest_opening_from_above_Å": 1.5, "widest_opening_with_one_missing_Å": 5.3, "energy_of_adding_the_first_eV": {"r²SCAN+rVV10": -0.99, "rev-vdW-DF2": -0.67, "optB88-vdW": -0.88, "spread": "0.32 eV (32%)"}, "notes_on_the_results": {"doubts": ["By r²SCAN+rVV10 this form wouldn't be taken up in 100 s at 100 Pa and then stay for a second, between 100 and 300 °C, so the layer may not form.", "The program warned of the cell with 1 molecule (density in vacuum).", "The program warned of the cell with 2 molecules (density in vacuum).", "The program warned of the cell with 3 molecules (density in vacuum).", "The program warned of the cell with 4 molecules (density in vacuum).", "The program warned of the cell with 5 molecules (density in vacuum).", "The program warned of the layer with a hole (density in vacuum)."]}}, "SiO₂": {"form": "a layer of SiC₃H₉ from SiMe₃(NMe₂), held by Si–O bonds, in place of some of the face's H (SiMe₃(NMe₂) + H* → SiC₃H₉* + C₂H₇N)", "molecules_in_the_cell": 4, "molecules_per_nm2": 2.8, "height_Å": 3.1, "bonds_to_the_face": {"Si–O": {"for_each_molecule": 1.0, "mean_Å": 1.67}}, "share_of_the_face_hidden_from_above": 0.79, "widest_opening_from_above_Å": 3.2, "widest_opening_with_one_missing_Å": 5.1, "face's_protons_left_in_the_cell": {"O–H": 2}, "energy_of_adding_the_first_eV": {"r²SCAN+rVV10": -1.06, "rev-vdW-DF2": -0.97, "optB88-vdW": -1.11, "HSE06-D3(BJ)": -1.12, "ωB97M-V": -1.06, "spread": "0.15 eV (14%)"}, "loss_by_heat": {"equation": "C₃H₉OSi* + H* → C₃H₁₀OSi", "doubts": ["Some of these results are doubtful; see the notes after them."], "reaction_energy_with_the_by_product_in_the_gas_eV": {"r²SCAN+rVV10": 2.16, "rev-vdW-DF2": 1.95, "optB88-vdW": 2.21, "HSE06-D3(BJ)": 2.31, "ωB97M-V": 2.17, "spread": "0.36 eV (17%)"}, "vibrations": "calculated and estimated", "log10_rate_per_molecule_per_second": {"r²SCAN+rVV10": [-5.6, -1.4, 1.1], "rev-vdW-DF2": [-3.7, -0.4, 1.9], "optB88-vdW": [-6.0, -1.5, 1.2], "HSE06-D3(BJ)": [-7.2, -2.5, 0.2], "ωB97M-V": [-5.7, -1.7, 0.8], "spread": [3.5, 2.1, 1.7]}, "notes_on_the_results": {"doubts": ["Its top has no imaginary vibration among the atoms that were moved, so it's very flat, or needs more of the face to move.", "A path with a saddle 0.28 eV lower was passed over, for its poorer product or its other stages.", "The step C₃H₉OSi* + H* → C₃H₁₀OSi uses up a cell's 2 remaining acidic H, so by itself it can take at most 2 of its 4 molecules, and only thins the layer.", "The layer is crowded, in that its weakest molecule gains 0.4 eV less than a lone one in r²SCAN+rVV10. Any one molecule's loss can relieve that, so a fast loss may only thin the layer."]}}, "loss_by_H₂": {"equation": "C₃H₉Si* + H₂ → C₃H₁₀Si + H*", "doubts": ["Some of these results are doubtful; see the notes after them."], "reaction_energy_with_the_by_product_in_the_gas_eV": {"rev-vdW-DF2": 1.13, "optB88-vdW": 1.4, "HSE06-D3(BJ)": 1.21, "ωB97M-V": 1.29}, "vibrations": "calculated", "log10_rate_per_molecule_per_second": {"rev-vdW-DF2": [-24.9, -19.4, -15.7], "optB88-vdW": [-25.6, -20.0, -16.1], "HSE06-D3(BJ)": [-25.7, -16.2], "ωB97M-V": [-27.4, -21.4, -17.4]}, "notes_on_the_results": {"doubts": ["The layer is crowded, in that its weakest molecule gains 0.4 eV less than a lone one in r²SCAN+rVV10. Any one molecule's loss can relieve that, so a fast loss may only thin the layer."]}}}}, "precursor_on_a_full_layer": {"TiN(100)": "It wasn't calculated, since this layer isn't shown to stay at any of these temperatures, by any of the methods.", "SiO₂": {"note": "These take the layer as given, though r²SCAN+rVV10 doesn't show it to stay at 350 °C.", "not_searched": ["The clean face's reaction O–H* + Ru(EtCp)(dmpd) → O–Ru(dmpd)* + EtCpH wasn't searched here."], "whole_molecule": {"shortest_distances_Å": {"its C to an inhibitor's H": 2.58}, "height_of_its_Ru_above_the_undisturbed_layer's_highest_heavy_atom_Å": 1.8, "bader_charge_of_the_bound_molecule_e": 0.01, "binding_energy_eV": {"r²SCAN+rVV10": -0.58, "rev-vdW-DF2": -0.47, "optB88-vdW": -0.79, "HSE06-D3(BJ)": -0.61, "ωB97M-V": -0.74, "spread": "0.32 eV (55%)"}, "vibrations": "estimated", "desorption": {"log10_rate_constant_per_second": {"r²SCAN+rVV10": ["at once", "at once", "at once"], "rev-vdW-DF2": ["at once", "at once", "at once"], "optB88-vdW": [10.8, 12.4, "at once"], "HSE06-D3(BJ)": ["at once", "at once", "at once"], "ωB97M-V": [11.4, 12.8, "at once"]}}}}}, "precursor_on_a_layer_with_one_molecule_missing": {"TiN(100)": "It wasn't calculated, since this layer isn't shown to stay at any of these temperatures, by any of the methods.", "SiO₂": {"note": "These take the layer as given, though r²SCAN+rVV10 doesn't show it to stay at 350 °C.", "not_searched": ["The clean face's reaction O–H* + Ru(EtCp)(dmpd) → O–Ru(dmpd)* + EtCpH wasn't searched here."], "whole_molecule": {"shortest_distances_Å": {"its Ru to an inhibitor's H": 3.07}, "height_of_its_Ru_above_the_undisturbed_layer's_highest_heavy_atom_Å": 1.3, "bader_charge_of_the_bound_molecule_e": 0.01, "binding_energy_eV": {"r²SCAN+rVV10": -0.78, "rev-vdW-DF2": -0.71, "optB88-vdW": -1.05, "HSE06-D3(BJ)": -0.86, "ωB97M-V": -0.91, "spread": "0.34 eV (44%)"}, "vibrations": "estimated", "desorption": {"log10_prefactor_per_second_at_250_C": 18.9, "log10_rate_constant_per_second": {"r²SCAN+rVV10": [11.0, 12.5, "at once"], "rev-vdW-DF2": [11.8, "at once", "at once"], "optB88-vdW": [7.8, 9.9, 11.3], "HSE06-D3(BJ)": [9.9, 11.7, 12.8], "ωB97M-V": [9.4, 11.2, 12.4], "spread": [4.0, null, null]}}}}}, "comparison": {"about": "These are calculated steps on ideal slabs, and no forecast of whether or where a film grows, even where the methods agree. A rule that we built on such steps called 22 of 50 published cases of selective deposition rightly (44%), where always saying “no selectivity” gets 25. What follows comes from the same states as the rates above. The precursor's uptake is how often an empty site gains it for at least a second. Where the bound molecule stays that long, every collision is assumed to count, less any that a calculated saddle before that state turns back. Otherwise it's the collisions times the chance of its likeliest reaction that leaves its central atom there. It has a range where a product can fall back or carry that atom off, or where the whole molecule, if it ignored its neighbours, would fill most sites but leaves within a second, as the further step that uses that state up takes a second or no time. Where r²SCAN+rVV10 has a by-product leave within that second, its calculated exit is the further step, and gives no range. By our own criterion the inhibitor stays where a lone molecule takes the layer's form within 100 s at 100 Pa, and then can't return to the gas within a second. A form that loses an H to a metal, or an acidic one to a bare metallic nitride's N or a metal's adsorbed O (whose hop to the metal is assumed), stays instead unless it's over 0.2 eV uphill in free energy, with that H adsorbed or gone as H₂ at 0.1 Pa, and always where we lack the H's energy. The layer is then taken to be complete, unless heat removes one of its molecules, or takes one over the top of a scission on a metal (other than a β hydrogen's), within a second, which may only thin it, and the precursor then has no rate. Nor has it where a form that wouldn't last crosses such a top, or loses one of two fragments other than H, sooner than it returns to the gas. Otherwise, where no form stays the surface is taken to be clean, though a few molecules may still break there, and where only another form does, whose layer wasn't calculated, the precursor has no rate. A layer is full by our own cut-off on what a further molecule gains, and a missing molecule's site is as it was before the inhibitor came. Further bonds, cross-links and reactions of a molecule's leftover ligands are left out, and only a few sorts of loss were searched. A form that has given off a by-product is assumed not to return, though on a hydroxylated oxide it might, by taking a neighbouring OH's proton.", "the_inhibitor's_fate": {"TiN(100)": {"r²SCAN+rVV10": ["reacts too slowly to stay", "reacts too slowly to stay", "reacts too slowly to stay"], "rev-vdW-DF2": ["reacts too slowly to stay", "reacts too slowly to stay", "reacts too slowly to stay"], "optB88-vdW": ["reacts too slowly to stay", "reacts too slowly to stay", "reacts too slowly to stay"]}, "SiO₂": {"r²SCAN+rVV10": ["stays", "stays", "is thinned by heat"], "rev-vdW-DF2": ["stays", "stays", "is thinned by heat"], "optB88-vdW": ["stays", "stays", "is thinned by heat"], "HSE06-D3(BJ)": ["stays", "stays", "is thinned by heat"], "ωB97M-V": ["stays", "stays", "is thinned by heat"]}}, "log10_of_the_precursor's_uptake_on_TiN(100)_over_that_on_SiO₂": {"without the inhibitor": {"r²SCAN+rVV10": ["-6.9 to 3.4", "0.4 to 2.6", "-0.7 to 1.1"], "rev-vdW-DF2": ["-10.3 to 2.4", "-1.4 to 1.2", "-2.4 to 0.0"], "optB88-vdW": ["-5.8 to -1.6", -1.4, -2.4], "spread": [5.0, 4.0, 3.5]}}, "at_250_C": {"the inhibitor": "By r²SCAN+rVV10, on TiN(100) the inhibitor reacts too slowly to stay, and on SiO₂ it stays. On TiN(100) the inhibitor would react in about 10^4.5 s, so a longer dose or a slightly lower barrier would leave some of it. On SiO₂ the inhibitor's own barrier is rough, as its top is no saddle. On SiO₂ heat removes a better-held molecule of the layer in very roughly 10^1 s (C₃H₉OSi* + H* → C₃H₁₀OSi, +2.2 eV), but that uses up the acidic H, and so only thins it. What that leaves can differ from the calculated gap. On SiO₂ one more molecule would still lower the free energy, by about 0.5 eV. On SiO₂ our full layer is denser than most measured trimethylsilyl layers on silica, so a real one may block far less.", "without the inhibitor": "By r²SCAN+rVV10, on TiN(100) the precursor is taken up by reacting (Ru(EtCp)(dmpd) → Ru(EtCp)* + dmpd*), at about 10^-3 s⁻¹, or at about 10^0 s⁻¹ if the product of another path (Ru(EtCp)(dmpd) → C₁₄H₁₉Ru* + H*, by C–H scission, with the H going to the face's N), which can fall back, is used up at once. On TiN(100) part of that reaction's way has no calculated top, so the rate may be too high. On SiO₂ the precursor is taken up by reacting (O–H* + Ru(EtCp)(dmpd) → O–Ru(EtCp)* + Hdmpd), at very roughly 10^-3 s⁻¹. On SiO₂ the top is approximate, so the rate is rough. Its calculated uptake is left undecided between the two by r²SCAN+rVV10 and rev-vdW-DF2, but at least tenfold faster on SiO₂ by optB88-vdW."}}}